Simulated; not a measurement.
{"formula": "Zn2Si2As3P", "space_group": "C2", "property": "Seebeck coefficient against doping and temperature", "of": {"carriers": "electrons"}, "method": {"name": "Boltzmann equation at a constant relaxation time, on r²SCAN's bands with spin–orbit coupling", "program": "The DFT code and BoltzTraP2 26.3.1"}, "notes": ["BoltzTraP2 interpolated the bands from 540 k-points that symmetry leaves distinct, and misses further points near the edges by about 2 meV.", "Each mass is that of one parabolic band with as many electrons and the same conductivity or Seebeck coefficient.", "The values without an axis are for grains of all orientations side by side. In so low a symmetry the axes are the conductivity's principal ones, which are found anew at each doping and temperature.", "While one sign of carrier conducts, the coefficient depends on how the relaxation time changes with energy, and not on its length. The second set of values has scattering in proportion to the density of states, which in doped crystals missed measurements by more, nearly always falling short, and sometimes had the wrong sign.", "Doping only moves the Fermi level in the static crystal's bands, which is crude at 10²¹ per cm³. Phonon drag and polarons are left out, and whether the crystal can be so doped or so heated isn't calculated.", "The remaining notes are on the crystal's structure and ground state.", "The gap in r²SCAN is typically 20 to 30% too narrow, by our tests."], "caution": "Some of these results are doubtful; see the notes after them.", "structure": {"cell": {"a": 12.112, "b": 5.557, "c": 5.537, "beta": 116.85}, "sites": [["Zn", "4c", 0.1212, 0, 0.8621], ["Si", "4c", 0.1232, 0.514, 0.3786], ["As", "2a", 0, 0.2726, 0], ["As", "4c", 0.2499, 0.7599, 0.2611], ["P", "2b", 0, 0.74, 0.5]], "relaxed_in": "r²SCAN", "starting_structure": "a calculated one from the Materials Project"}, "values": {"net_doping_per_cm3": [1e+18, 1e+19, 1e+20, 1e+21], "seebeck_coefficient_microvolt_per_K": {"300 K": [-481, -288, -125, -40], "600 K": [-585, -388, -202, -80], "900 K": [-649, -452, -261, -116]}, "seebeck_coefficient_with_scattering_by_density_of_states_microvolt_per_K": {"300 K": [-398, -211, -79, -7], "600 K": [-514, -318, -145, -24], "900 K": [-575, -378, -191, -46]}, "seebeck_coefficient_by_axis_microvolt_per_K": {"best conducting": {"300 K": [-469, -276, -112, -35], "600 K": [-572, -375, -209, -72], "900 K": [-642, -455, -261, -109]}, "second": {"300 K": [-473, -282, -138, -43], "600 K": [-599, -401, -192, -84], "900 K": [-652, -445, -256, -120]}, "third": {"300 K": [-508, -312, -125, -44], "600 K": [-586, -389, -205, -85], "900 K": [-654, -457, -267, -120]}}, "conductivity_over_relaxation_time_1e18_per_ohm_m_s": {"300 K": [0.075, 0.74, 6.9, 56], "600 K": [0.067, 0.67, 6.4, 55], "900 K": [0.062, 0.62, 6.1, 54]}, "conductivity_over_relaxation_time_by_axis_1e18_per_ohm_m_s": {"best conducting": {"300 K": [0.092, 0.9, 7.6, 59], "600 K": [0.074, 0.73, 6.8, 57], "900 K": [0.065, 0.65, 6.4, 55]}, "second": {"300 K": [0.069, 0.68, 7.0, 55], "600 K": [0.067, 0.67, 6.7, 55], "900 K": [0.065, 0.65, 6.2, 54]}, "third": {"300 K": [0.063, 0.64, 6.0, 52], "600 K": [0.06, 0.6, 5.8, 52], "900 K": [0.057, 0.57, 5.6, 52]}}, "undoped_seebeck_coefficient_microvolt_per_K": {"900 K": -62}, "undoped_seebeck_coefficient_with_scattering_by_density_of_states_microvolt_per_K": {"900 K": 89}, "undoped_seebeck_coefficient_by_axis_microvolt_per_K": {"best conducting": {"900 K": -2}, "second": {"900 K": -107}, "third": {"900 K": -82}}, "undoped_conductivity_over_relaxation_time_1e18_per_ohm_m_s": {"900 K": 0.0016}, "undoped_conductivity_over_relaxation_time_by_axis_1e18_per_ohm_m_s": {"best conducting": {"900 K": 0.0017}, "second": {"900 K": 0.0016}, "third": {"900 K": 0.0015}}, "undoped_carriers_of_each_sign_per_cm3": {"900 K": 1.3e+16}, "fermi_level_above_the_conduction_band_bottom_eV": {"300 K": [-0.07, -0.01, 0.08, 0.32], "600 K": [-0.21, -0.09, 0.05, 0.31], "900 K": [-0.38, -0.2, 0.0, 0.28]}, "conductivity_mass_in_electron_masses": {"300 K": [0.38, 0.38, 0.41, 0.51], "600 K": [0.42, 0.42, 0.44, 0.51], "900 K": [0.45, 0.45, 0.47, 0.53]}, "seebeck_mass_in_electron_masses": {"300 K": [0.91, 0.93, 1.0, 1.3], "600 K": [1.0, 1.0, 1.1, 1.4], "900 K": [1.1, 1.1, 1.2, 1.4]}, "highest_power_factor_over_relaxation_time_1e10_W_per_m_K2_s": {"300 K": 11, "600 K": 35, "900 K": 72}, "doping_at_that_power_factor_per_cm3": {"300 K": 1e+20, "600 K": 1e+21, "900 K": 1e+21}, "seebeck_coefficient_at_that_power_factor_microvolt_per_K": {"300 K": -127, "600 K": -80, "900 K": -116}, "with_a_coefficient_of_at_least_100_microvolt_per_K": {"highest_power_factor_over_relaxation_time_1e10_W_per_m_K2_s": {"600 K": 31}, "doping_at_that_power_factor_per_cm3": {"600 K": 5e+20}, "seebeck_coefficient_at_that_power_factor_microvolt_per_K": {"600 K": -102}}, "gap_of_these_bands_eV": 1.38}, "ground_state": {"method": "r²SCAN", "program": "dft", "energy_above_hull_meV_per_atom": 4, "magnetic_order": "none"}, "notes_on_the_results": {"notes": ["The bands have a gap of 1.38 eV, against a gap of 1.43 eV without spin–orbit coupling.", "Within 0.3 eV of their bottom, the conduction bands have minima at Γ (one valley), at a point near k = (0.86, 0, 0.14) (2 valleys, 0.01 eV higher), at a point near k = (1, 0.17, 0) (2 valleys, 0.06 eV higher) and at a point near k = (1, 0.06, 0) (2 valleys, 0.23 eV higher). Here k is in the reciprocal axes of the conventional cell. Valleys with a barrier of under 15 meV between them count as one.", "The undoped values hang on the gap, and the coefficient above all on the assumption that electrons and holes have the same relaxation time. At 900 K the two sets disagree even in its sign, so the bands alone don't settle it. At 900 K they hold only for a perfect crystal, since a real one's defects can outnumber so few carriers. At 300 and 600 K the gap is too wide for the sums to give them.", "The highest power factor is sought among the dopings of 10¹⁷ to 10²¹ per cm³ that give the coefficient the carriers' own sign, and leave the Fermi level within 0.5 eV of the gap. At 600 and 900 K it is still rising at one of those limits. At 600 K its coefficient is under 100 μV/K in size, so the carriers' own conduction of heat would leave a poor thermoelectric."], "on_the_method": {"known_error": "In our only tests with gaps over 1 eV in r²SCAN, on three oxides and TiCoSb, whose gaps reach 2.2 eV, it fell short of all 14 measured coefficients, typically by a third."}}, "run_times": {"this_property": ["r²SCAN+SOC single point with band energies, 3 runs (8 atoms, 60 k-points): from 21 s (bands at 72 k-points) to 57 s (bands at 257 k-points) on 16 vCPUs (AMD EPYC), summing to 1.9 min.", "BoltzTraP2, band interpolation and Boltzmann transport (8 atoms, 16 bands, 540 irreducible k-points): 11 s on 4 vCPUs (AMD EPYC).", "BoltzTraP2, band interpolation and search for valleys (8 atoms, 16 bands, 540 irreducible k-points): 7 s on 4 vCPUs (AMD EPYC).", "Together these used 31 vCPU-minutes."]}}